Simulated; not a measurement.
{"formula": "AsCl11", "space_group": "P-1", "property": "band gap", "method": {"name": "HSE06, without phonons or spin–orbit coupling, but for the values that name the coupling", "program": "dft", "known_error": "In our tests on 150 semiconductors to which it gave 1 to 4 eV, HSE06 missed the measured gap by 0.3 eV on average, and was up to about 1 eV too narrow in ionic ones."}, "notes": ["HSE06's band edges were sought on its k-mesh, at points where the ground state's bands lie at or near their edges, and where its own levels pointed to a narrower gap. So a place that symmetry doesn't fix is usually taken from those bands, and is only rough.", "Coordinates of k are in the reciprocal axes of the conventional cell.", "The remaining notes are on the crystal's structure and ground state.", "DFT overbinds the Cl₃⁻ ion. In our test of the free ion, Cl⁻ and Cl₂ bind by 1.07 eV in CCSD(T), but by 1.50 in r²SCAN and 1.29 in HSE06. So a crystal that holds it can seem more stable than it is, by about that difference for each ion. In our tests on three salts of Br₃⁻ and I₃⁻, which are measured from the solid halogens, r²SCAN and HSE06 differed by under 0.1 eV, against 0.6 to 0.7 for those of F₃⁻."], "caution": "The crystal's structure or ground state is in some doubt; see the notes after the results.", "values": {"band_gap_eV": 2.46, "gap_type": "indirect", "valence_top_at": "zone-boundary point k = (0.5, 0.5, 0)", "conduction_bottom_at": "near k = (0.19, 0.14, 0.08)", "least_direct_gap_eV": 2.54, "least_direct_gap_at": "near k = (0.19, 0.14, 0.08)", "band_gap_with_spin_orbit_eV": 2.46}, "structure": {"cell": {"a": 6.567, "b": 7.347, "c": 6.837, "alpha": 88.83, "beta": 69.03, "gamma": 87.51}, "sites": [["As", "1a", 0, 0, 0], ["Cl", "1g", 0, 0.5, 0.5], ["Cl", "2i", 0.1072, 0.7065, 0.9563], ["Cl", "2i", 0.2117, 0.0375, 0.1885], ["Cl", "2i", 0.2847, 0.0665, 0.6892], ["Cl", "2i", 0.3419, 0.4271, 0.2683], ["Cl", "2i", 0.4815, 0.3406, 0.7189]], "relaxed_in": "r²SCAN+rVV10", "starting_structure": "a calculated one from the Open Quantum Materials Database"}, "ground_state": {"method": "r²SCAN+rVV10", "program": "dft", "energy_above_hull_meV_per_atom": 71, "band_gap_eV": 1.5, "magnetic_order": "none"}, "notes_on_the_results": {"notes": ["Spin–orbit coupling doesn't change the gap in r²SCAN on this structure, and so is taken not to change HSE06's.", "The remaining notes are on the crystal's structure and ground state.", "The crystal's relaxation moved far from the starting structure."]}, "run_times": {"this_property": ["HSE06 single point with band energies (12 atoms, 36 k-points, bands at 10 k-points): 34 s on 16 vCPUs (Intel Xeon).", "r²SCAN single point (12 atoms, 36 k-points): 10 s on 4 vCPUs (Intel Xeon).", "r²SCAN single point (12 atoms, 144 k-points): 10 s on 16 vCPUs (Intel Xeon).", "r²SCAN single point with band energies, 2 runs (12 atoms, 36 k-points): 4 s (bands at 67 k-points) and 5 s (bands at 141 k-points) on 16 vCPUs (AMD EPYC).", "r²SCAN+SOC single point with band energies (12 atoms, 36 k-points, with a search for the band edges over many further k-points): 5 s on 16 vCPUs (AMD EPYC).", "Together these used 16 vCPU-minutes.", "Of these, the runs added for a study of the band edges with spin–orbit coupling (methods run: r²SCAN, r²SCAN+SOC) used 7.1 vCPU-minutes.", "A calculation may also rest on runs that weren't added for it."]}}